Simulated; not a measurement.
{"formula": "TaSe2", "space_group": "P6_3/mmc", "property": "Bader charges", "method": {"name": "r²SCAN+rVV10, with Bader's analysis of the density", "program": "our DFT code", "known_error": "In our tests on over 100 crystals, our DFT code's and VASP's mean charges of an element differed by 0.01 e in the median, and by about 0.3 e at most, in perchlorates, where our DFT code's match a calculation with all the electrons."}, "notes": ["A Bader charge is not an oxidation state: in a salt it's usually smaller, and in an alloy it also counts how the atoms share the space.", "Our own script averages the atoms' charges, and gives any maximum of the density on a bond between two like atoms of a non-metal or metalloid to those atoms.", "The values leave out spin–orbit coupling.", "The remaining notes are on the crystal's structure and ground state.", "The ground state's band edges weren't searched for again with spin–orbit coupling, so its gap with that may be too wide. The ground state's two gaps alone don't show whether spin–orbit coupling has inverted the bands.", "The magnetic orders were compared without spin–orbit coupling, which is strong on Ta, and can change which is lowest.", "r²SCAN+rVV10 can choose the wrong magnetic order, or give one to a crystal that really has none."], "caution": "The crystal's structure or ground state is in some doubt; see the notes after the results.", "structure": {"cell": {"a": 3.45, "c": 13.07}, "sites": [["Ta", "2c", "1/3", "2/3", 0.25], ["Se", "4f", "1/3", "2/3", 0.6224]], "relaxed_in": "r²SCAN+rVV10", "starting_structure": "a calculated one from the Materials Project"}, "values": {"mean_charges_e": {"Ta": 1.64, "Se": -0.82}, "mean_basin_volumes_Å3": {"Ta": 13.9, "Se": 26.7}}, "ground_state": {"method": "r²SCAN+rVV10", "program": "our DFT code", "energy_above_hull_meV_per_atom": 0, "magnetic_order": "antiferromagnetic"}, "notes_on_the_results": {"notes": ["The remaining notes are on the crystal's structure and ground state.", "In its magnetic order, a distortion shifts atoms by up to 0.02 Å, which is averaged out in the structure that is given.", "Calculated moments can open a gap as narrow as this crystal's in one that is really a metal, as r²SCAN's do in TaSe₂, though a real gap may also be wider."]}, "run_times": {"this_property": ["Our DFT code, r²SCAN+rVV10 single point with Bader charges (24 atoms, 256 k-points, spin-polarised): 3.6 min on 16 vCPUs (AMD EPYC)."]}}